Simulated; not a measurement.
{"formula": "PbSnTe2", "space_group": "R3m", "property": "pair of antisites", "of": {"defect": "Pb and Sn on each other's sites", "charge": 0}, "method": {"name": "r²SCAN+rVV10 supercell, relaxed in a fixed cell", "program": "dft", "known_error": "It wasn't checked against measurement; in our tests larger cells changed it by up to 0.52 eV, and may change it by more where the two atoms aren't neighbours or leave their sites."}, "notes": ["Two nearby atoms of unlike elements, from among Pb, Sn and Te, were exchanged in a supercell of 64 atoms that repeats every 13.0 Å, and all atoms were relaxed in the fixed cell.", "Only the neutral defect was calculated, though in a crystal with a gap a charged one may cost less.", "An element's sites are numbered in the order in which the structure lists them.", "The values leave out spin–orbit coupling.", "The remaining notes are on the crystal's structure and ground state.", "Without spin–orbit coupling, the gap in r²SCAN+rVV10 of a compound of Pb, Bi or Po can be far wider than the real one, as it is in PbTe and Bi₂Te₃.", "With spin–orbit coupling a gap in r²SCAN+rVV10 is usually too narrow, so it needn't be nearer the real one than the gap without."], "caution": "The crystal's structure or ground state is in some doubt; see the notes after the results.", "values": {"energy_to_exchange_two_nearby_atoms_eV": 0.04}, "structure": {"cell": {"a": 4.42, "c": 24.235}, "sites": [["Pb", "3a", 0, 0, 0], ["Sn", "3a", 0, 0, 0.172], ["Te", "3a", 0, 0, 0.5937], ["Te", "3a", 0, 0, 0.7713]], "relaxed_in": "r²SCAN+rVV10", "starting_structure": "a calculated one from the Alexandria database"}, "ground_state": {"method": "r²SCAN+rVV10", "program": "dft", "energy_above_hull_meV_per_atom": 58, "magnetic_order": "none"}, "notes_on_the_results": {"notes": ["The cheapest pair is Pb–Sn (4.17 Å), whose exchange takes 0.04 eV.", "The mean distance to the atoms that were nearest to each site goes from 3.10 to 2.99 Å with Sn on Pb's site (3 Te) and from 3.18 to 3.24 Å with Pb on Sn's site (6 Te, which end at 3.10 to 3.38 Å).", "The crystal's gap in r²SCAN+rVV10 is 0.33 eV, and the swap leaves no level deep in it, and no free electrons or holes.", "A learned potential (PET-OMat) gave DFT its first guesses, and found no other low minimum by pushing the atoms around this pair, leaving aside any in which it goes back. Also relaxed: Pb–Sn (4.67 Å), at the same energy. Further pairs were relaxed only with that potential, which puts Sn–Te2 (3.03 Å), Pb–Te1 (3.10 Å), Pb–Te2 (3.60 Å) and Sn–Te1 (3.33 Å) higher, though it can misrank them.", "The remaining notes are on the crystal's structure and ground state.", "Another structure of this formula, one from the Materials Project in space group R-3m, lies 53 meV per atom below the crystal."]}, "run_times": {"this_property": ["The learned potential PET-OMat, relaxations of a supercell with an antisite pair (64 atoms, 6 defect positions): 30 s on 16 vCPUs (AMD EPYC).", "r²SCAN+rVV10 relaxation in a fixed cell, 3 runs (64 atoms, 9 k-points): from 42 s to 73 s (both of those: 4 steps) on 16 vCPUs (AMD EPYC), summing to 2.6 min.", "r²SCAN+rVV10 single point, 6 runs (64 atoms): from 50 s to 88 s (both of those: 3×3×3 k-mesh) on 16 vCPUs (AMD EPYC), summing to 6.8 min.", "r²SCAN+rVV10 single point, 2 runs (4 atoms): 6 s (144 k-points) and 10 s (432 k-points) on 4 vCPUs (AMD EPYC).", "Together these used 2.7 vCPU-hours.", "Its runs, timed or not, include those on the perfect crystal."]}}